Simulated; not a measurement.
{"formula": "CsYZnSe3", "space_group": "Cmcm", "property": "an insulator's quasiparticle gap, as photoemission measures it", "method": {"name": "G₀W₀, starting from the crystal as relaxed in r²SCAN+rVV10", "program": "dft", "settings": {"start": "r²SCAN"}, "as_run": ["G₀W₀ from r²SCAN, by the DFT code, on the structure that r²SCAN+rVV10 relaxed in the DFT code, with the screening's full dependence on frequency and without spin–orbit coupling or phonons."], "by_quantity": ["band gap, least direct gap: G₀W₀ from r²SCAN"], "in_general": "One step of many-body perturbation theory corrects a starting functional's band edges for screened exchange and correlation. Excitons, phonons and spin–orbit coupling, which usually lower absorption edges, are left out. Started from r²SCAN it averaged 0.1 eV above 24 simple solids' measured gaps, and started from HSE06 0.3, scattering by 0.2. From r²SCAN, shallow filled d levels left gaps too narrow, by 1.4 eV in CuCl and 0.5 in ZnO, probably partly because our basis is incomplete. The DFT code calculates the quasiparticle levels. Our own scripts extrapolate them in plane waves and k-points, interpolate the corrections onto the crystal's denser bands, and for heavy atoms may estimate spin–orbit coupling from its effect in r²SCAN."}, "notes": ["G₀W₀ from r²SCAN, by the DFT code, on the structure that r²SCAN+rVV10 relaxed in the DFT code, with the screening's full dependence on frequency and without spin–orbit coupling or phonons."], "values": {"band_gap_by_G₀W₀_from_r²SCAN_in_eV": 3.81, "least_direct_gap_by_G₀W₀_from_r²SCAN_in_eV": 3.82, "excess_of_the_least_direct_gap_over_the_band_gap_by_G₀W₀_from_r²SCAN_in_eV": 0.02}, "structure": {"cell": {"a": 4.129, "b": 15.784, "c": 10.908}, "sites": [["Cs", "4c", 0, 0.2589, 0.25], ["Y", "4a", 0, 0, 0], ["Zn", "4c", 0, 0.5409, 0.25], ["Se", "4c", 0, 0.946, 0.25], ["Se", "8f", 0, 0.3807, 0.5587]], "relaxed_in": "r²SCAN+rVV10", "starting_structure": "a measured one from the Crystallography Open Database"}, "notes_on_the_results": {"notes": ["Band gap by G₀W₀: 3.81 eV, indirect, from Γ to the zone-boundary point k = (0, 1, 0). The least direct gap is 3.82 eV, at Γ. Other k-points, in another valley or along a flat band, lie so near an edge in energy that whether the gap is direct is too close to tell. Taken at face value, the conduction band is 0.02 eV higher at Γ than at the zone-boundary point k = (0, 1, 0). Here k is in the reciprocal axes of the conventional cell.", "In r²SCAN without rVV10, G₀W₀'s two edge states lie 2.59 eV apart. With bare exact exchange in place of r²SCAN's exchange and correlation they would lie 9.2 eV apart, so screening takes back 5.4 eV. The quasiparticles' weights Z are 0.78 at the top and 0.80 at the bottom.", "Convergence: 24 k-points, with the screening and the empty bands cut off at 100 eV, give an unconverged 3.56 eV. Extrapolating the mesh, from 10 and 24 points, changes that by +0.01 eV. Extrapolating the basis, by runs with harder PAW files and cutoffs of up to 260 eV on a coarser mesh, and by a remainder that is fitted to higher cutoffs in small cells, changes it by +0.23 eV. The numerical error is about ±0.06 eV, mostly from the basis.", "Spin–orbit coupling narrows r²SCAN's gap by 0.09 eV, and with its effect on each edge G₀W₀ would give about 3.72 eV."], "on_the_method": {"caveats": ["The numerical error is about ±0.06 eV, mostly from the basis."], "uncertainty_of_the_calculation": {"band gap": "0.06 eV"}}}, "run_times": {"this_calculation": ["G₀W₀@r²SCAN quasiparticle energies with their ground state, 3 runs (12 atoms): from 17 s (4 k-points, 887 bands, 100 eV screening cutoff) to 77 s (4 k-points, 956 bands, 105 eV screening cutoff) on 4 vCPUs, summing to 2.3 min.", "G₀W₀@r²SCAN quasiparticle energies with their ground state, 2 runs (12 atoms): 32 s (24 k-points, 887 bands, 100 eV screening cutoff) and 40 s (4 k-points, 1,799 bands, 165 eV screening cutoff) on 16 vCPUs (AMD EPYC).", "G₀W₀@r²SCAN quasiparticle energies with their ground state (12 atoms, 4 k-points, 3,471 bands, 260 eV screening cutoff): 4.1 min on 60 vCPUs (AMD EPYC).", "r²SCAN+rVV10 single point with band energies (12 atoms, 48 k-points, bands at 10 k-points): 10 s on 4 vCPUs (Intel Xeon).", "r²SCAN single point, 2 runs (12 atoms): 7 s (48 k-points) and 11 s (120 k-points) on 4 vCPUs (AMD EPYC).", "r²SCAN single point with band energies (12 atoms, 48 k-points, bands at 49 k-points): 7 s on 16 vCPUs (Intel Xeon).", "r²SCAN single point with band energies (12 atoms, 48 k-points, bands at 8 k-points): 14 s on 4 vCPUs (Intel Xeon).", "r²SCAN+SOC single point with band energies (12 atoms, 48 k-points, with a search for the band edges over many further k-points): 89 s on 16 vCPUs (Intel Xeon).", "Together these used 5.1 vCPU-hours."]}}